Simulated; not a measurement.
{"formula": "ScBO3", "space_group": "R-3c", "property": "point defect", "of": {"defect": "Mg on Sc's site"}, "method": {"name": "r²SCAN supercell at one k-point, searched from several starting structures in PBEsol, relaxed in VASP, given its energies by single points in our DFT code, corrected for its size, and set against HSE06's band edges", "program": "VASP 6.6.1 for the supercells' structures, with our DFT code for their energies, our DFT code for the band edges and the permittivity, and pydefect 0.10.1 for the correction", "known_error": "Twenty-four acceptors' levels were 0.26 eV from measured ones on average, and mostly too deep, and localised holes were up to 0.8 eV too deep; formation energies were 0.5 eV off for Schottky and Frenkel pairs, nearly all in halides, and a like calculation of neutral oxygen vacancies was 0.8 eV off. All those tests but the oxygen vacancies' had VASP's energies for the supercells, and not our DFT code's. The cells weren't relaxed again in our DFT code, which would usually change the energies only slightly. A capture's relaxation and emission peak are more sensitive to that."}, "notes": ["Charges from +1 to −1 were calculated, in a supercell of 80 atoms whose images lie 9.5 Å apart. There, at one mean-value k-point, away from Γ, VASP relaxed six defect structures with PBEsol, and then, with r²SCAN, the best at each charge that the defect held. A relaxation stops, often at its first step in the second functional, once it is predicted to gain under 4 meV more in the first or 8 meV in the second, and that gain is counted. One that runs out of steps may have up to 50 meV left. The size correction (after Kumagai and Oba) uses a static permittivity of 12.6 to 13.4 by axis.", "The remaining notes are on the crystal's structure and ground state.", "The gap in r²SCAN is typically 20 to 30% too narrow, by our tests."], "caution": "Some of these results are doubtful; see the notes after them.", "values": {"host_band_gap_eV": 6.3, "stable_charges": [0, -1], "further_charges_may_be_stable": true, "transition_levels": [{"charges": "0/-1", "above_valence_band_eV": 1.32, "below_conduction_band_eV": 4.98, "kind": "hole localised at the defect"}], "formation_energy_with_fermi_level_at_valence_band_top_eV": {"0": 1.68, "-1": 3.0}, "formation_energy_with_fermi_level_in_mid_gap_eV": -0.15, "growth_for_these_energies": {"favours_the_defect": "most", "chemical_potentials_from_elements_at_0_K_eV": {"Mg": -5.08, "Sc": -8.07}, "in_equilibrium_with": ["O₂ gas at 1000 K and 1 bar", "solid Mg₂B₂O₅ from the Materials Project"]}, "unpaired_electrons": {"0": 1, "-1": 0}, "capture_of_a_carrier": {"charge_before": 0, "captures": "electron", "zero_phonon_line_eV": 4.98, "relaxation_energy_eV": 1.32, "mean_phonon_energy_meV": 91, "huang_rhys_factor": 14.4, "classical_barrier_to_nonradiative_capture_eV": 2.56, "emission_peak_if_radiative_eV": 3.67, "emission_width_at_300_K_eV": 0.84}}, "structure": {"cell": {"a": 4.763, "c": 15.302}, "sites": [["Sc", "6b", 0, 0, 0], ["B", "6a", 0, 0, 0.25], ["O", "18e", 0.2893, 0, 0.25]], "relaxed_in": "r²SCAN", "starting_structure": "a measured one from the Crystallography Open Database"}, "ground_state": {"method": "r²SCAN", "program": "our DFT code", "energy_above_hull_meV_per_atom": 0, "magnetic_order": "none"}, "notes_on_the_results": {"notes": ["Aligned by the mean electrostatic potential, HSE06's valence-band top lies 0.82 eV below r²SCAN's, and its conduction-band bottom 0.64 eV above r²SCAN's, whose gap is 4.84 eV with the supercell's settings. Unless it is said below, a deep level stays put while those edges move, so its depth changes by that edge's shift.", "The formation energies and levels are from single points in our DFT code with r²SCAN, at the same k-point, on the structures that VASP relaxed: the perfect cell's and the defect's at charges of 0 and −1, and also as the trapped hole distorts it. The elements' energies are our DFT code's too, as the chemical potentials are. The structures, the spins, the orbitals that decide which states count and the relaxation that follows a capture are VASP's. So are r²SCAN's own gap and band edges above, and the energy by which the perfect crystal traps a carrier, which therefore compares only roughly with the energies here.", "At the level (0/−1) the hole is localised on a single O (one with 1 B, 1 Mg and 1 Sc neighbours). Its energy is taken from the orbital that it empties, in the distorted cell with that orbital filled, since r²SCAN would spread it out, and moves with the valence-band top from r²SCAN to HSE06. It isn't known whether the defect can turn positive, since no starting structure put a second hole into the first one's distortion.", "At a charge of −1, it has 6 O at 2.11 Å, where Sc had 6 O at 2.13 Å. At a charge of 0 the defect has the localised hole. 74% of its orbital is on one O, with 6% on another O nearby. The first O's bond to B, of 1.36 Å, lengthens by 0.05 Å, its bond to Sc, of 2.08 Å, lengthens by 0.26 Å, and its bond to Mg, of 2.11 Å, lengthens by 0.12 Å.", "At a charge of 0 the defect can capture an electron from the conduction-band bottom, which frees 4.98 eV. The atoms then move, by 2.0 amu^½ Å in mass-weighted distance, and give 1.32 eV to phonons, so the emission peaks at 3.67 eV. Of that relaxation, 0.42 eV is the correction for the cell's size, mostly for the ions' polarisation beyond it. The motion and its forces are only those within the cell. By the forces that set off that motion, the phonons' mean energy is 91 meV, and so the Huang–Rhys factor is 14. That makes the band 0.81 eV wide at half its height in the cold, and 0.84 eV at 300 K. The two states' parabolas cross 2.6 eV up, which is the classical barrier to capture without light. Any error in HSE06's gap passes into these energies. Stiff modes rule the phonons' mean energy, so the Huang–Rhys factor is a lower bound. The electron is taken from its band's edge, though by this method it first traps itself in this crystal, by 0.46 eV, which would lower the zero-phonon line by as much. In our tests in GaN, this method's emission peaks were 0.15 to 0.9 eV too low.", "By this method a hole also traps itself in the perfect crystal, by 0.74 eV, so no more than the rest of its depth binds it to the defect.", "O₂ is taken as no richer than at 1000 K and 1 bar, and all else is at 0 K. With the Fermi level less than 3.30 eV below the conduction-band bottom its energy is below zero, so it would form until it had pushed the Fermi level back.", "Only the nearest neighbours are listed, so longer bonds may be left out. HSE06 often makes so wide a gap too narrow, by a few tenths of an eV or, in the widest, by over 2 eV, so levels may lie further from one edge or both than is given, and one just inside the true gap may be missed. The edges' error also passes into the formation energies of charged states, and of those with a shallow or localised carrier."]}, "run_times": {"this_property": ["Our DFT code, r²SCAN single point, 5 runs: from 5 s (10 atoms, 108 k-points) to 46 s (80 atoms, 1 k-point, spin-polarised) on 4 vCPUs, summing to 1.7 min.", "Our DFT code, HSE06 single point with band energies (10 atoms, 4×4×4 k-mesh, bands at 1 k-point): 11 s on 16 vCPUs (AMD EPYC).", "Our DFT code, r²SCAN single point with band energies, 2 runs (10 atoms, 196 k-points): 6 s (bands at 18 k-points) and 7 s (bands at 4 k-points) on 4 vCPUs.", "Our DFT code, r²SCAN DFPT Γ-point phonons, permittivity and Born charges with their ground state (10 atoms, 108 k-points, further k-points of its own for the field's response): 11 s on 16 vCPUs (AMD EPYC).", "pydefect, finite-size charge corrections, 10 runs: 2 to 4 s each on 4 vCPUs, summing to 32 s.", "Its runs, timed or not, include those on the perfect crystal, and any on an element, but not those behind its hull of competing phases."]}}